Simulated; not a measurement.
{"formula": "CaCo3(P2O7)2", "space_group": "P2_1/c", "property": "orbital make-up of the electronic states", "method": {"name": "r²SCAN+U (U = 2.3 eV on Co), with Löwdin's projections of the states", "program": "our DFT code", "known_error": "In our tests on eleven compounds of Cr to Ni, VASP's U, which acts on other orbitals than our DFT code's, gave the d states 1 to 9 points more of the valence edge, in one made the lowest empty state another band's, and moved the d states' centre up by up to 0.4 eV and the anion's p down by up to 0.6 in the five where those were compared, while another choice of orbitals often changes a share by 10 to 60% of itself."}, "notes": ["Our DFT code projects the states on free atoms' orbitals, made orthogonal by Löwdin's method, and our own script averages over energy, so counts and shares are approximate.", "A shell's centre is the mean energy of the middle 80% of its filled states, over all its element's atoms, and its marks are the means around their 10% and 90% points. Its count includes its share of the bonds, so a formally empty shell has one too.", "What a shell has below the lowest energy that is counted, as in the 2s bands of N, O and F, is left out, so its count can be short.", "Energies are from the valence-band top, and states are counted down to −12 eV. A shell may have gaps between its marks, so its centre is a mean and needn't be a level. Weight in a distant band can pull a mark far out, and the centre too.", "The U lowers the filled states of the shell that it acts on and raises the empty ones, so these figures depend on its size.", "The shares of the highest filled and the lowest empty state are means over any states that are degenerate with them. Those within 0.3 eV can differ, since a flatter band nearby can outweigh that state.", "The rest of the states lies in shells that aren't named, such as most elements' outer s, or in no orbital, as between the atoms. Most metals' empty p shells aren't projected on, so their neighbours' counts and shares take in part of that weight.", "The empty d shell of Ca is projected on for the shares, and not for the counts.", "The d shell of Ca is wide enough to take in part of the neighbours' states, so its weight in the filled states can be too high.", "The remaining notes are on the crystal's structure and ground state.", "In our tests on oxides, the gap in r²SCAN with a U missed measured ones by 0.5 eV on average, and was about as often too wide as too narrow.", "r²SCAN+U can choose the wrong magnetic order, or give one to a crystal that really has none."], "caution": "The crystal's structure or ground state is in some doubt; see the notes after the results.", "values": {"filled_shells": {"Co 3d": {"electrons_per_atom": 7.2, "centre_eV": -2.36, "lower_mark_eV": -5.3, "upper_mark_eV": -0.3}, "P 3p": {"electrons_per_atom": 1.1, "centre_eV": -6.15, "lower_mark_eV": -9.7, "upper_mark_eV": -3.0}, "O 2p": {"electrons_per_atom": 5.1, "centre_eV": -3.81, "lower_mark_eV": -7.4, "upper_mark_eV": -1.3}}, "shares_within_0.3_eV_of_the_valence_band_top_percent": {"Co 3d": 72, "O 2p": 27, "the rest": 1}, "shares_within_0.3_eV_of_the_conduction_band_bottom_percent": {"Co 3d": 95, "O 2p": 3, "the rest": 1}, "shares_of_the_highest_filled_state_percent": {"Co 3d": 68, "O 2p": 31, "the rest": 1}, "shares_of_the_lowest_empty_state_percent": {"Co 3d": 96, "O 2p": 3, "the rest": 1}}, "structure": {"cell": {"a": 7.375, "b": 7.649, "c": 9.469, "beta": 111.85}, "sites": [["Ca", "2a", 0, 0, 0], ["Co", "2b", 0.5, 0, 0], ["Co", "4e", 0.3128, 0.1275, 0.4743], ["P", "4e", 0.0969, 0.0655, 0.7041], ["P", "4e", 0.3796, 0.7044, 0.1917], ["O", "4e", 0.1074, 0.5238, 0.804], ["O", "4e", 0.1194, 0.1925, 0.5893], ["O", "4e", 0.1743, 0.6219, 0.1759], ["O", "4e", 0.2236, 0.118, 0.8692], ["O", "4e", 0.3289, 0.6226, 0.6078], ["O", "4e", 0.4711, 0.5789, 0.1128], ["O", "4e", 0.4912, 0.713, 0.3629]], "relaxed_in": "r²SCAN+U (U = 2.3 eV on Co)", "starting_structure": "a calculated one from the Materials Project"}, "ground_state": {"method": "r²SCAN+U", "program": "our DFT code", "energy_above_hull_meV_per_atom": 0, "magnetic_order": "antiferromagnetic"}, "notes_on_the_results": {"notes": ["The remaining notes are on the crystal's structure and ground state.", "The electrons with a U may settle in several states, and this is the lowest that a search found in this cell."]}, "run_times": {"this_property": ["Our DFT code, r²SCAN+U single point with density of states, 2 runs (44 atoms, 48 k-points, 448-point k-mesh for the density of states, spin-polarised): 6.6 to 7.3 min each on 16 vCPUs (AMD EPYC).", "Of these, the runs added for the analysis of the shells (methods run: r²SCAN+U) used 1.8 vCPU-hours.", "Of these, the runs added for the analysis of the band edges (methods run: r²SCAN+U) used 1.9 vCPU-hours.", "A calculation may also rest on runs that weren't added for it."]}}